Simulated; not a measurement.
{"step": "cyclo[CH(O)CHCHCHCHCH]* + O* → cyclo[CCHCH(O)CHCHCH]* + OH*", "face": "W(110)", "about": "Part of a network of reactions for the thermal atomic layer deposition of W on itself. The slab was cut from the crystal at rev-vdW-DF2's lattice (a = 3.172 Å), and is 6.7 Å thick, with its lowest 50% of atoms held. In rev-vdW-DF2's tests of this slab with Cl, CO and an adatom, a finer k-mesh than the energies' moved an energy of adsorption by up to 0.04 eV (2.1%), a wider cell (where the site was the same) by 0.010 eV (0.5%), and more held layers by 0.02 eV (0.8%), where the percentages are of those energies' mean size.", "method": "Plane-wave PAW DFT in our DFT code. rev-vdW-DF2 made the structures and vibrations, from starts that learned potentials proposed, and r²SCAN+rVV10, optB88-vdW and RPBE are single points on those structures. optB88-vdW is close kin to rev-vdW-DF2, so their agreement shows little, and RPBE has no dispersion, so it binds large fragments too weakly. A star marks what is adsorbed. Each fragment is alone in its cell on a clean face, where a film that grows is crowded and rough. Energies are electronic, with no zero-point energy unless they say so. The slab is W64, with its lowest 32 atoms held, in a cell of 1.14 nm² by 22.5 Å, with a dipole correction. Its k-mesh is 3×3 for structures and 3×3 for energies, which are extrapolated from a Gaussian smearing of 0.2 eV. Each energy had a search for lower electronic states. rev-vdW-DF2's also tested for a magnet, and the other methods have spin only where it found one. Wavenumbers are with the slab held still, so by the reduced mass the stretch of a bond to one of its atoms is too low, by up to about half where that atom is much the lighter. Reactants and products are each at their lowest found, and apart, from runs that aren't among those timed here. Atoms count as bonded within 1.22 times the sum of their covalent radii plus 0.1 Å, and hollows of different stacking aren't told apart.", "search": "The learned potential PET-MAD began 18 scans and 40 guesses with the bonds half made, and refined the lowest, which it also tried at 24 other places. Another learned potential climbed from 32 copies of the lowest tops. DFT tried 2 of the lowest paths, and a lower one may exist. Moves between sites and conformers are taken to be faster than the step. One calculator jumped between all these structures, which is the likely cause of any warning on its trajectory's energy.", "known_errors": ["Against 15 barriers of small molecules on Ru, Rh, Ir and NiAl, derived from measurements (three are those of functionals that match molecular beams, one of them RPBE), the mean absolute error was 0.41 eV (46% of the mean size) in rev-vdW-DF2, 0.50 (55%) in r²SCAN+rVV10, 0.35 (39%) in optB88-vdW and 0.16 (18%) in RPBE. On average rev-vdW-DF2 put the 7 from the gas 0.56 eV (77%) too low, the 5 splittings on the surface 0.29 eV (31%) too low and the 3 recombinations 0.28 eV (22%) too high. In rev-vdW-DF2, 29 differences between them of over 0.2 eV (0.87 on average) were 58% off, and 86% had the right sign. So rev-vdW-DF2 missed our pass mark (0.2 eV and 25%, with differences under 50% off and 85% right in sign). RPBE met it. Trends between faces are barely tested. No measured case had a halogen, a precursor or a large ligand, or was on Mo or a silicide.", "A random 162 steps were searched again on PET-MAD alone, about three times as hard and from another seed. In rev-vdW-DF2 its top was over 0.1 eV lower (about 14% of a typical barrier) in 24, and that much higher in 11. Only 10 of the lower ones were converged saddles that lead to the products, and those were at most 0.5 eV lower.", "As a test of the program alone, VASP made r²SCAN+rVV10 single points on the same structures for 1099 steps of smaller fragments without spin. Its barriers differed from our DFT code's by a mean 0.004 eV (0.6% of their mean size), and by at most 0.03."], "outcome": "The top is a saddle that was converged on DFT's forces, with a negative curvature along its mode. DFT relaxations from its two sides gave the structures before and after it. Those could stop at 0.05 eV/Å, so either may be a shelf and no true minimum.", "top_above_the_reactants_eV": {"rev-vdW-DF2": 1.56, "r²SCAN+rVV10": 1.65, "optB88-vdW": 1.63, "RPBE": 1.62, "range": "0.09 eV, 6% of their mean size (0.09 eV without RPBE)"}, "reaction_energy_eV": {"rev-vdW-DF2": 0.77, "r²SCAN+rVV10": 0.76, "optB88-vdW": 0.83, "RPBE": 0.81, "range": "0.07 eV, 9% of their mean size (0.07 eV without RPBE)", "signs": "agree"}, "rates": {"about": "By transition-state theory, at kT/h over the highest in free energy of the top and the two sides, with no tunnelling, diffusion or count of equivalent paths. Where two fragments meet, a constant is per site, and is to be multiplied by both coverages. The adsorbate's atoms vibrate harmonically on a rigid slab, with imaginary modes and those under 50 cm⁻¹ raised to that, which understates the entropy of what is loosely bound.", "°C": [200, 300, 400], "forward": {"rev-vdW-DF2_zero_point_change_to_the_top_eV": -0.15, "rev-vdW-DF2_prefactor_over_the_top_at_300_°C_per_s": "7.3e+12", "log10_rate_constant_per_s": {"rev-vdW-DF2": [-2.2, 0.5, 2.4], "r²SCAN+rVV10": [-3.2, -0.4, 1.7], "optB88-vdW": [-3.0, -0.1, 1.8], "RPBE": [-2.9, -0.1, 1.9], "range": [1.0, 0.9, 0.7], "range_without_RPBE": [1.0, 0.9, 0.7]}}, "backward": {"rev-vdW-DF2_zero_point_change_to_the_top_eV": -0.13, "rev-vdW-DF2_prefactor_over_the_top_at_300_°C_per_s": "6.6e+12", "log10_rate_constant_per_s": {"rev-vdW-DF2": [5.7, 7.0, 7.9], "r²SCAN+rVV10": [4.6, 6.1, 7.1], "optB88-vdW": [5.6, 6.9, 7.8], "RPBE": [5.5, 6.8, 7.7], "range": [1.1, 0.9, 0.8], "range_without_RPBE": [1.1, 0.9, 0.8]}}}, "in_rev-vdW-DF2": {"apart": {"cyclo[CH(O)CHCHCHCHCH]*": "O to 2 W; C to 1 W (×3); C to 2 W (×2)", "O*": "O to 3 W", "OH*": "O to 3 W", "cyclo[CCHCH(O)CHCHCH]*": "O to 2 W; C to 1 W (×2); C to 3 W; C to 2 W (×2)"}, "along_the_path": {"before": {"eV_against_the_top_on_the_structures_mesh": -1.42, "parting_C10–H11_Å": 1.1, "forming_H11–O14_Å": 2.26, "bonded": "O to 2 W; C to 2 W (×2); C to 1 W (×3); O to 3 W"}, "top": {"eV_against_the_top_on_the_structures_mesh": 0.0, "parting_C10–H11_Å": 1.62, "forming_H11–O14_Å": 1.22, "bonded": "O to 2 W; C to 2 W (×2); C to 1 W (×2); C to 3 W; H to 1 W; O to 3 W"}, "after": {"eV_against_the_top_on_the_structures_mesh": -0.61, "parting_C10–H11_Å": 3.06, "forming_H11–O14_Å": 0.98, "bonded": "O to 2 W (×2); C to 2 W (×2); C to 1 W (×2); C to 3 W"}}, "at_the_top": {"bonds_to_the_slab_Å": {"O1–W(s)": [2.11, 2.13], "C4–W(s)": [2.37, 2.61], "C6–W(s)": [2.26], "C8–W(s)": [2.28, 2.64], "C10–W(s)": [2.24, 2.37, 2.69], "H11–W(s)": [2.05], "C12–W(s)": [2.2], "O14–W(s)": [2.06, 2.23, 2.29]}, "own_bonds_Å": {"O1–C2": 1.52, "C2–C4": 1.52, "C4–C6": 1.45, "C6–C8": 1.44, "C8–C10": 1.48, "C2–C12": 1.5, "C10–C12": 1.49, "H11–O14": 1.22}, "bader_charge_e": -2.7, "bader_charges_e": {"O1": -1.05, "C2": 0.38, "C4": -0.27, "C6": -0.16, "C8": -0.26, "C10": -0.55, "C12": -0.24, "O14": -1.14}, "work_function_eV": {"clean": 5.02, "with_it": 4.31}, "d_band_centre_of_the_bonded_atoms_when_clean_eV": 0.0, "largest_move_of_a_slab_atom_Å": 0.17, "wavenumbers_cm-1": "1469i 143 160 220 285 294 321 339 360 393 443 476 479 490 529 577 630 686 764 783 792 819 844 902 955 957 1031 1048 1096 1154 1209 1223 1255 1282 1330 1353 1421 2802 2920 2986 3024 3070", "structure_Å": "O1 0.00 0.00 1.69; C2 0.46 -1.17 2.53; H3 0.25 -0.85 3.56; C4 1.94 -1.21 2.21; H5 2.47 -0.30 2.55; C6 2.71 -2.42 2.38; H7 3.71 -2.44 2.82; C8 2.05 -3.64 1.99; H9 2.52 -4.60 2.27; C10 0.59 -3.60 1.72; H11 -0.31 -4.95 1.85; C12 -0.25 -2.46 2.17; H13 -1.13 -2.69 2.77; O14 -1.12 -5.74 1.40; W(s) -1.37 0.23 0.10; W(s) 1.41 0.25 0.11; W(s) 2.35 -2.31 0.16; W(s) 3.22 -4.94 0.02; W(s) 0.50 -5.00 -0.04; W(s) -0.52 -2.42 -0.01; W(s) -1.32 -7.52 0.06; W(s) -2.37 -4.91 -0.01"}}, "run_times": ["a search for a fragment's poses with the learned potential PET-MAD (77 atoms): 317 s on 16 vCPUs (AMD EPYC).", "a search for a step's saddles with the learned potential PET-MAD (78 atoms): 2,024 s on 16 vCPUs (Intel Xeon).", "rev-vdW-DF2 search for a saddle and its ends in our DFT code, with the learned potential PET-MAD choosing the steps (78 atoms): 897 s on 16 vCPUs (AMD EPYC).", "rev-vdW-DF2 relaxation of a slab in our DFT code (64 atoms): 78 s on 16 vCPUs (Intel Xeon).", "rev-vdW-DF2 single point on a slab in our DFT code, with a search for lower electronic states, 3 runs (64 to 78 atoms): 35 to 397 s each on 16 vCPUs (AMD EPYC).", "r²SCAN+rVV10 single point on a slab in our DFT code, with a search for lower electronic states, 2 runs (64 to 78 atoms): 196 to 203 s each on 16 vCPUs (AMD EPYC, Intel Xeon).", "optB88-vdW single point on a slab in our DFT code, with a search for lower electronic states, 2 runs (64 to 78 atoms): 75 to 106 s each on 16 vCPUs (AMD EPYC, Intel Xeon).", "RPBE single point on a slab in our DFT code, with a search for lower electronic states, 2 runs (64 to 78 atoms): 36 to 88 s each on 16 vCPUs (AMD EPYC, Intel Xeon).", "searches for saddles and their ends with a learned potential, and not DFT (78 atoms): 15 s on one shared H100.", "rev-vdW-DF2 force constants of an adsorbate by finite differences in our DFT code, 3 runs (78 atoms): 667 to 2,807 s each on 16 vCPUs (AMD EPYC, Intel Xeon)."]}